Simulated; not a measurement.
{"formula": "NH4NaNi3(P2O7)2·2H2O", "space_group": "C2/c", "property": "altermagnetism and spin splitting", "method": {"name": "r²SCAN+U (U = 2.4 eV on Ni)", "program": "dft", "known_error": "Its classing of a given order agreed with a second analysis for all 137 antiferromagnets in our tests, and r²SCAN overstated the largest splitting by 40% in the one metal that we set against photoemission (Yang et al., arXiv:2405.12575)."}, "notes": ["These values belong to the calculated collinear order, which may well not be the real one, and another order would have others.", "The remaining notes are on the crystal's structure and ground state.", "In our tests on oxides of divalent Mn or Ni, the gap in r²SCAN with a U was mostly too narrow, by up to 1.8 eV.", "r²SCAN+U can choose the wrong magnetic order, or give one to a crystal that really has none."], "caution": "Some of these results are doubtful; see the notes after them.", "structure": {"cell": {"a": 19.021, "b": 7.99, "c": 9.135, "beta": 108.12}, "sites": [["Na", "4e", 0, 0.5397, 0.25], ["Ni", "4c", 0.25, 0.25, 0], ["Ni", "8f", 0.1849, 0.3882, 0.4338], ["P", "8f", 0.1007, 0.3155, 0.0888], ["P", "8f", 0.1995, 0.047, 0.2429], ["O", "8f", 0.0253, 0.304, 0.9685], ["O", "8f", 0.1004, 0.4107, 0.232], ["O", "8f", 0.1147, 0.2553, 0.5185], ["O", "8f", 0.1194, 0.1215, 0.1421], ["O", "8f", 0.1608, 0.3761, 0.0223], ["O", "8f", 0.1827, 0.1221, 0.7979], ["O", "8f", 0.2301, 0.1734, 0.3714], ["O", "8f", 0.2447, 0.0438, 0.1314], ["N", "4e", 0, 0.957, 0.25], ["H", "8f", 0.015, 0.1204, 0.8462], ["H", "8f", 0.044, 0.0293, 0.2473], ["H", "8f", 0.0645, 0.2888, 0.5137], ["H", "8f", 0.1401, 0.225, 0.6268]], "relaxed_in": "r²SCAN+U (U = 2.4 eV on Ni)", "starting_structure": "a measured one from the Crystallography Open Database"}, "values": {"is_altermagnet": true, "largest_spin_moment_within_a_sphere_μB": 1.74, "wave_type": "d", "mean_splitting_in_the_top_1_eV_of_filled_states_eV": 0.015, "mean_splitting_in_the_bottom_1_eV_of_empty_states_eV": 0.003, "largest_splitting_in_those_filled_states_eV": 0.097, "is_clearly_below_other_sorts_of_order": false, "best_other_order_less_best_altermagnet_meV_per_magnetic_atom": 0.0}, "ground_state": {"method": "r²SCAN+U", "program": "dft", "energy_above_hull_meV_per_atom": 0, "magnetic_order": "antiferromagnetic", "kind_of_order_is_decided_in_this_method": false}, "notes_on_the_results": {"notes": ["In the calculated order, spins are parallel out to 3.26 Å, and opposed in all of the Ni1–Ni2 pairs at 4.64 Å and in all of the Ni2–Ni2 pairs at 4.90 Å. An element's sites are numbered as they come in the structure. The real crystal's pattern can be another.", "It is an altermagnet, of d-wave type. No translation or inversion takes one spin's atoms to the other's, but a twofold rotation does. So the two spins' bands are split, with a sign that changes across two surfaces through Γ. Of the orders that were searched, the best that isn't an altermagnet lies within 0.5 meV per Ni of it, which is too close to rank. That compares the best order of each sort on the structure and k-points of the search's rougher runs, and so leaves out what each gains by relaxing. The two oppose about the same shares of the near pairs of spins, so a list of orders by those shares may show them as one. An order that alternates from cell to cell is no altermagnet. For each of the 5 distinct ways to double the cell, the one that is most like this order was also run, with no atom moved from this order's own relaxed structure. The lowest of those, which alternates across the (100) planes, lies within 0.5 meV per Ni of it, which is too close to rank. The energy that is given for the best other order counts the lowest of the doubled cells too.", "The splittings leave out spin–orbit coupling, and are between each band and the same band of the other spin at its k-point. A mean splitting is over a mesh of 251 k-points that is skewed to keep off the planes where symmetry allows no splitting. The largest splitting found in the top 1 eV of the filled states is 0.097 eV, between −0.88 and −0.79 eV from the valence top, at a point near k = (0.47, 0.55, −0.37). Bands are paired in order of energy, which understates a splitting where they cross. Here k is in the reciprocal axes of the conventional cell.", "The remaining notes are on the crystal's structure and ground state.", "The magnetic order is undecided, since the lowest states are too close to rank with confidence.", "The gap depends on the order: in r²SCAN+U and on the same k-points, another state, with a net moment of 6.0 μB per formula unit, has a gap that is 0.06 eV narrower."]}, "run_times": {"this_property": ["r²SCAN+U single point with band energies (66 atoms, 60 k-points, bands at 125 k-points, spin-polarised): 3.1 min on 16 vCPUs (AMD EPYC).", "r²SCAN+U single point, 6 runs (spin-polarised): from 72 s (66 atoms, 48 k-points) to 2.6 min (132 atoms, 24 k-points) on 16 vCPUs (AMD EPYC), summing to 11 min.", "Together these used 3.8 vCPU-hours."]}}